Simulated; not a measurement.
{"formula": "Pd3Pt2Cu4", "space_group": "C2/m", "property": "relaxed structure and formation energy", "method": {"name": "r²SCAN", "program": "dft", "known_error": "On alloys and other crystals with few anions or none in our tests, it missed measured formation enthalpies by 0.05 eV per atom and volumes by 1.5% on average. Its competing phases and elements may have used any of our builds. Put on one zero, their energies agreed within 0.13 meV per atom in nine of ten, but about one magnetic run in fifty ended in another state."}, "notes": ["A learned potential took the relaxation's first steps, and DFT finished it. No distortion of lower symmetry was looked for, except any that an order of spins or orbitals brings, so the crystal may be unstable against one.", "The values with spin–orbit coupling rest on a further run, with no atom moved. All the others leave it out.", "The hull is built from a list of measured and predicted phases of these elements, in the same method. Most of those were relaxed by a learned potential and then loosely by DFT, which in a few left the potential's cell as it was.", "In our tests the cohesive energies of 22 transition metals missed by 0.4 eV per atom on average, and a compound carries its elements' errors in proportion.", "The states at the Fermi level are averaged over about 0.1 eV.", "A label such as Pd1 counts that element's sites, in the structure's order.", "The formation energy is relative to fcc Pd (ferromagnetic in r²SCAN, unlike the real metal; the moments lower that metal by about 10 meV per Pd atom), fcc Pt and fcc Cu.", "Our list of phases has no other structure of this formula, so none was compared."], "values": {"formation_energy_eV_per_atom": -0.119, "energy_above_hull_meV_per_atom": 20, "cohesive_energy_eV_per_atom": 4.48, "band_gap_eV": 0.0, "states_at_fermi_level_per_eV_per_atom": 0.61, "unenhanced_sommerfeld_coefficient_mJ_per_K2_per_mol_of_atoms": 1.43, "density_g_per_cm3": 13.1, "volume_Å3_per_atom": 13.57, "magnetic_order": "none", "formation_energy_with_spin_orbit_eV_per_atom": -0.115, "band_gap_with_spin_orbit_eV": 0.0, "states_at_fermi_level_with_spin_orbit_per_eV_per_atom": 0.64, "dimensions_of_bonding": 3, "is_polar": false, "nearest_neighbours_Å": {"Pt–Cu": 2.61, "Pd–Cu": 2.62}, "neighbours": {"Pd1": "8 Cu (4 at 2.64, 2 at 2.65 and 2 at 2.66 Å) and 4 Pt at 2.72 Å [cuboctahedron]", "Pd2": "6 Cu (3 at 2.62, 1 at 2.66 and 2 at 2.76 Å), 3 Pd (1 at 2.64 and 2 at 2.71 Å) and 3 Pt (2 at 2.72 and 1 at 2.75 Å) [cuboctahedron]", "Pt": "7 Cu at 2.61 to 2.66 Å and 5 Pd (4 at 2.72 and 1 at 2.75 Å) [cuboctahedron]", "Cu1": "6 Pd at 2.62 to 2.76 Å, 3 Pt (1 at 2.65 and 2 at 2.66 Å) and 3 Cu (1 at 2.67 and 2 at 2.73 Å) [cuboctahedron]", "Cu2": "4 Pt (1 at 2.61, 2 at 2.64 and 1 at 2.65 Å), 4 Pd (1 at 2.62, 2 at 2.64 and 1 at 2.66 Å) and 4 Cu (2 at 2.72 and 2 at 2.73 Å) [cuboctahedron]"}, "shortest_distances_of_other_pairs_Å": {"Pt–Pt": 3.83}, "lowest_mixture_of_other_formulas": [{"formula": "PdCu", "space_group": "Pm-3m", "share_of_atoms": 0.444, "formation_energy_eV_per_atom": -0.124, "structure_is_from": "the Materials Project"}, {"formula": "PtCu", "space_group": "R-3m", "share_of_atoms": 0.333, "formation_energy_eV_per_atom": -0.184, "structure_is_from": "the Materials Project"}, {"formula": "Pd2PtCu", "space_group": "Cmmm", "share_of_atoms": 0.222, "formation_energy_eV_per_atom": -0.102, "structure_is_from": "Alexandria"}], "energy_above_that_mixture_meV_per_atom": 20}, "structure": {"cell": {"a": 8.23, "b": 3.853, "c": 7.98, "beta": 105.17}, "sites": [["Pd", "2a", 0, 0, 0], ["Pd", "4i", 0.3345, 0, 0.4379], ["Pt", "4i", 0.3328, 0, 0.7819], ["Cu", "4i", 0.0001, 0, 0.3325], ["Cu", "4i", 0.3337, 0, 0.1098]], "relaxed_in": "r²SCAN", "before_relaxation": {"source": "a calculated one from the Alexandria database", "space_group": "C2/m", "cell": {"a": 8.358, "b": 3.893, "c": 8.066, "beta": 105.67}, "sites": [["Pd", "2a", 0, 0, 0], ["Pd", "4i", 0.3344, 0, 0.4386], ["Pt", "4i", 0.3326, 0, 0.7817], ["Cu", "4i", 0.0002, 0, 0.3326], ["Cu", "4i", 0.3339, 0, 0.1101]]}}, "notes_on_the_results": {"notes": ["The relaxed crystal is itself among the listed phases, one from Alexandria.", "No lower state came from starting with parallel or opposed spins."]}, "run_times": {"relaxation_and_ground_state": ["The learned potential PET-MAD, first guess at the structure, which DFT may not use (9 atoms): 12 s on 4 vCPUs (AMD EPYC).", "r²SCAN single point, 3 runs (9 atoms): from 12 s (72 k-points, spin-polarised) to 15 s (288 k-points, light settings) on 4 vCPUs (AMD EPYC), summing to 41 s.", "r²SCAN single point, 9 runs: from 8 s (9 atoms, 288 k-points, spin-polarised, light settings) to 29 s (18 atoms, 144 k-points, spin-polarised, light settings) on 16 vCPUs (AMD EPYC), summing to 2.2 min.", "r²SCAN relaxation (9 atoms, 300 k-points, 5 steps): 12 s on 16 vCPUs (AMD EPYC).", "r²SCAN single point with band energies (9 atoms, 384 k-points, bands at 533 k-points): 22 s on 16 vCPUs (AMD EPYC).", "r²SCAN single point with density of states (9 atoms, 192 k-points, 1,536-point k-mesh for the density of states): 11 s on 16 vCPUs (AMD EPYC).", "r²SCAN+SOC single point with density of states (9 atoms, 192 k-points, 1,536-point k-mesh for the density of states): 47 s on 16 vCPUs (AMD EPYC).", "Together these used 63 vCPU-minutes."]}}